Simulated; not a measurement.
{"formula": "Ga2Te3", "space_group": "Cc", "property": "point defect", "of": {"defect": "Sb on Te's site", "site": ["Te", "4a", 0.1697, 0.0772, 0.3873]}, "method": {"name": "HSE06 supercell at one k-point, with the atoms held where r²SCAN+rVV10 left them after a search in PBEsol, and corrected for its size", "program": "VASP 6.6.1, with our DFT code for the band gap and the permittivities, and pydefect 0.10.1 for the correction", "known_error": "Only two deep acceptors' levels were checked, which were 0.06 and 0.13 eV deeper than measured."}, "notes": ["Only the nearest neighbours are listed, so longer bonds may be left out.", "A shallow level's depth isn't the hybrid's own, since the model takes its mass and permittivity from the study in r²SCAN.", "The remaining notes are on the crystal's structure and ground state.", "Without spin–orbit coupling, a narrow gap in r²SCAN+rVV10 of a compound of Sb, Te, Hg or Tl can be too wide as well as too narrow.", "With spin–orbit coupling a gap in r²SCAN+rVV10 is usually too narrow, so it needn't be nearer the real one than the gap without."], "values": {"host_band_gap_eV": 1.35, "stable_charges": [0, -1], "transition_levels": [{"charges": "0/-1", "above_valence_band_eV": 0.03, "below_conduction_band_eV": 1.32, "kind": "shallow acceptor"}]}, "structure": {"cell": {"a": 7.231, "b": 12.634, "c": 7.21, "beta": 108.83}, "sites": [["Ga", "4a", 0, 0.0866, 0], ["Ga", "4a", 0.0283, 0.2497, 0.5032], ["Te", "4a", 0.1275, 0.4176, 0.3581], ["Te", "4a", 0.1384, 0.2637, 0.8915], ["Te", "4a", 0.1697, 0.0772, 0.3873]], "relaxed_in": "r²SCAN+rVV10", "starting_structure": "a calculated one from the Materials Project"}, "ground_state": {"method": "r²SCAN+rVV10", "program": "our DFT code", "energy_above_hull_meV_per_atom": 0, "magnetic_order": "none"}, "notes_on_the_results": {"notes": ["Charges from +1 to −1 were calculated, in a supercell of 50 atoms whose images lie 11.7 Å apart. There, at one mean-value k-point, away from Γ, VASP relaxed ten defect structures with PBEsol, and then, with r²SCAN+rVV10, the best at each charge that the defect held. A relaxation stops, often at its first step in the second functional, once it is predicted to gain under 4 meV more in the first or 8 meV in the second, and that gain is counted. One that runs out of steps may have up to 50 meV left. The size correction (after Kumagai and Oba) uses a static permittivity of 12.0 to 15.3 by axis. Of three sites it is on the one that is lowest at a charge of −1, by 0.00 and 0.40 eV in PBEsol. Its other charges were started only there, and on another site its levels may differ.", "VASP then ran HSE06 on two of the defect's structures and on the perfect cell, with the atoms held. Those are the states that were stable in r²SCAN or might become so, and the hybrid hasn't tested any other charge. The valence-band top is the perfect cell's highest level, moved by r²SCAN's step from its k-point to the true top, and the gap of 1.3 eV is HSE06's by our DFT code. These values leave out spin–orbit coupling, which narrows the ground state's gap by 0.16 eV.", "As the Fermi level rises through the gap, the defect's charge goes from 0 to −1. (0/−1) is shallow: no deeper state of its hole was found, and a hydrogen-like model with a calculated band mass of 0.34 free-electron masses binds it by roughly 0.027 eV. No positive state was found to be stable in the gap.", "Counting from the valence-band top, the study from r²SCAN+rVV10's energies, in the same gap, has (0/−1) shallow, about 0.027 eV from the valence-band top by a hydrogen-like model.", "At a charge of −1, it has 3 Ga at 2.62 Å, where Te had 3 Ga at 2.66 Å."]}, "run_times": {"this_property": ["Our DFT code, r²SCAN single point, 2 runs (10 atoms): 14 s (36 k-points) and 27 s (5×5×5 k-mesh) on 4 vCPUs (AMD EPYC).", "Our DFT code, r²SCAN single point with band energies (10 atoms, 36 k-points, bands at 79 k-points): 18 s on 16 vCPUs (AMD EPYC).", "Our DFT code, r²SCAN single point with band energies, 3 runs (10 atoms): from 18 s (4×4×4 k-mesh, bands at 4 k-points) to 26 s (36 k-points, bands at 46 k-points) on 4 vCPUs (AMD EPYC), summing to 68 s.", "Our DFT code, HSE06 single point with band energies (10 atoms, 60 k-points, bands at 5 k-points): 5.0 min on 16 vCPUs (AMD EPYC).", "Our DFT code, r²SCAN DFPT Γ-point phonons, permittivity and Born charges with their ground state (10 atoms, 80 k-points, 6×6×6 k-mesh for the density and further k-points of its own for the field's response): 3.9 min on 16 vCPUs (AMD EPYC).", "pydefect, finite-size charge corrections, 10 runs: 2 to 3 s each on 4 vCPUs (AMD EPYC), summing to 27 s.", "Its runs, timed or not, include those on the perfect crystal, and the semilocal search for the defect's structures."]}}